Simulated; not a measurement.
{"formula": "RbNaB2Br8", "space_group": "R-3", "property": "band gap", "method": {"name": "HSE06, without phonons or spin–orbit coupling, but for the values that name the coupling", "program": "dft"}, "notes": ["The change that spin–orbit coupling makes to the gap is from HSE06 made self-consistent with it."], "structure": {"cell": {"a": 6.442, "c": 28.113}, "sites": [["Rb", "3a", 0, 0, 0], ["Na", "3b", 0, 0, 0.5], ["B", "6c", 0, 0, 0.2534], ["Br", "6c", 0, 0, 0.325], ["Br", "18f", 0.0259, 0.31, 0.7702]], "relaxed_in": "r²SCAN+rVV10", "starting_structure": "a calculated one from the Alexandria database"}, "values": {"band_gap_eV": 5.91, "gap_type": "direct", "valence_top_at": "Γ", "conduction_bottom_at": "Γ", "least_direct_gap_eV": 5.91, "band_gap_with_spin_orbit_eV": 5.77, "least_direct_gap_with_spin_orbit_eV": 5.77}, "ground_state": {"method": "r²SCAN+rVV10", "program": "dft", "energy_above_hull_meV_per_atom": 0, "band_gap_eV": 5.22, "magnetic_order": "none"}, "notes_on_the_results": {"on_the_method": {"known_error": "In our tests on ten ionic halides to which it gave 4 to 6 eV, HSE06 was 1.1 to 2.6 eV narrower than the measured band gap."}}, "run_times": {"this_property": ["HSE06 single point with band energies (12 atoms, 25 k-points, bands at 6 k-points): 18 s on 16 vCPUs (Intel Xeon).", "r²SCAN+SOC single point with band energies (12 atoms, 25 k-points, with a search for the band edges over many further k-points): 19 s on 16 vCPUs (Intel Xeon).", "HSE06+SOC single point (12 atoms, 25 k-points): 36 s on 16 vCPUs (Intel Xeon).", "r²SCAN single point, 2 runs (12 atoms): 10 s (32 k-points) and 27 s (196 k-points) on 4 vCPUs (Intel Xeon).", "r²SCAN single point with band energies, 2 runs (12 atoms, 32 k-points): 20 s (bands at 50 k-points) and 23 s (bands at 30 k-points) on 4 vCPUs (Intel Xeon).", "r²SCAN single point with band energies (12 atoms, 32 k-points, bands at 56 k-points): 8 s on 16 vCPUs (Intel Xeon).", "Together these used 27 vCPU-minutes."]}}